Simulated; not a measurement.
{"formula": "K2Ti6O13", "space_group": "C2/m", "property": "an insulator's quasiparticle gap, as photoemission measures it", "method": {"name": "G₀W₀, starting from the crystal as relaxed in r²SCAN", "program": "dft", "settings": {"start": "PBE"}, "as_run": ["G₀W₀ from PBE, by the DFT code, on the structure that r²SCAN relaxed in the DFT code, with the screening's full dependence on frequency and without spin–orbit coupling or phonons."], "by_quantity": ["band gap, least direct gap: G₀W₀ from PBE"], "in_general": "One step of many-body perturbation theory corrects a starting functional's band edges for screened exchange and correlation. Excitons, phonons and spin–orbit coupling, which usually lower absorption edges, are left out. Started from r²SCAN it averaged 0.1 eV above 24 simple solids' measured gaps, and started from HSE06 0.3, scattering by 0.2. Those tests extrapolated the basis, where this calculation takes the DFT code's correction for it, and their errors needn't hold where compact d or f levels form a band edge. The DFT code calculates the quasiparticle levels. Our own scripts extrapolate them in k-points, apply the DFT code's correction for the incomplete basis, interpolate the corrections onto the crystal's denser bands, and for heavy atoms may estimate spin–orbit coupling from its effect in r²SCAN.", "caveats": ["One step of GW depends on its start. From PBE it usually leaves gaps too narrow, most with shallow filled d levels, or where it more than doubles PBE's gap."]}, "notes": ["G₀W₀ from PBE, by the DFT code, on the structure that r²SCAN relaxed in the DFT code, with the screening's full dependence on frequency and without spin–orbit coupling or phonons."], "caution": "Some of these results are doubtful; see the notes after them.", "structure": {"cell": {"a": 15.625, "b": 3.787, "c": 9.138, "beta": 99.81}, "sites": [["K", "4i", 0.4545, 0, 0.2448], ["Ti", "4i", 0.1146, 0, 0.0965], ["Ti", "4i", 0.1709, 0, 0.4376], ["Ti", "4i", 0.2319, 0, 0.7761], ["O", "2a", 0, 0, 0], ["O", "4i", 0.0779, 0, 0.2908], ["O", "4i", 0.1346, 0, 0.6159], ["O", "4i", 0.1669, 0, 0.9157], ["O", "4i", 0.2392, 0, 0.2406], ["O", "4i", 0.2965, 0, 0.5716], ["O", "4i", 0.3581, 0, 0.887]], "relaxed_in": "r²SCAN", "starting_structure": "a measured one from the Crystallography Open Database"}, "values": {"band_gap_by_G₀W₀_from_PBE_in_eV": 4.57, "least_direct_gap_by_G₀W₀_from_PBE_in_eV": 4.62, "excess_of_the_least_direct_gap_over_the_band_gap_by_G₀W₀_from_PBE_in_eV": 0.05}, "notes_on_the_results": {"notes": ["Band gap by G₀W₀: 4.57 eV, indirect, from the zone-boundary point k = (0.5, 0.5, −0.5) to Γ. The least direct gap is 4.62 eV, at a point near k = (1, 0.33, 0). Other k-points, in another valley or along a flat band, lie so near an edge in energy that whether the gap is direct is too close to tell. Taken at face value, the valence band is about as high at the zone-boundary point k = (0.5, 0.5, 0) as at the zone-boundary point k = (0.5, 0.5, −0.5), and the conduction band is 0.01 eV higher at the zone-boundary point k = (0, 0, 0.5) than at Γ. Here k is in the reciprocal axes of the conventional cell.", "In PBE, G₀W₀'s two edge states lie 2.92 eV apart. With bare exact exchange in place of PBE's exchange and correlation they would lie 16.0 eV apart, so screening takes back 11.5 eV. The quasiparticles' weights Z are 0.72 at the top and 0.72 at the bottom.", "Convergence: 24 k-points, with the screening and the empty bands cut off at 100 eV, give an unconverged 4.70 eV between the final edge states. Extrapolating the mesh, from 10 and 24 points, changes that by −0.01 eV. The DFT code's own correction for the incomplete basis, taken from two further runs on that finer mesh, one without it and one with it and with the program's own choice of bands and screening cutoff, changes those states' separation by −0.13 eV. The numerical error is about ±0.25 eV, mostly from the basis. That error's share from the basis isn't measured for this crystal, but is taken as 40% of the correction, and at least 0.25 eV.", "The compact d levels of Ti converge very slowly with the basis in GW, so where they form a band edge, the gap rests on the DFT code's correction for that basis, and may be off by a few tenths of an eV. But its accuracy isn't established for Ti, where the error may be larger."], "on_the_method": {"caveats": ["The compact d levels of Ti converge very slowly with the basis in GW, so where they form a band edge, the gap rests on the DFT code's correction for that basis, and may be off by a few tenths of an eV. But its accuracy isn't established for Ti, where the error may be larger.", "The numerical error is about ±0.25 eV, mostly from the basis. That error's share from the basis isn't measured for this crystal, but is taken as 40% of the correction, and at least 0.25 eV."], "uncertainty_of_the_calculation": {"band gap": "0.25 eV"}}}, "run_times": {"this_calculation": ["G₀W₀@PBE quasiparticle energies with their ground state (21 atoms, 10 k-points, 689 bands, 100 eV screening cutoff): 12 min on 4 vCPUs (Intel Xeon).", "G₀W₀@PBE quasiparticle energies with their ground state (21 atoms, 24 k-points, 689 bands, 100 eV screening cutoff): 13 min on 16 vCPUs (Intel Xeon).", "G₀W₀@PBE quasiparticle energies without the basis correction, with their ground state (21 atoms, 24 k-points, 689 bands, 100 eV screening cutoff): 2.6 min on 16 vCPUs (Intel Xeon).", "G₀W₀@PBE quasiparticle energies with the basis correction, with their ground state (21 atoms, 24 k-points, 489 bands, 100 eV screening cutoff): 2.6 min on 16 vCPUs (Intel Xeon).", "r²SCAN single point with band energies (21 atoms, 36 k-points, bands at 10 k-points): 15 s on 4 vCPUs (Intel Xeon).", "Together these used 5.7 vCPU-hours."]}}